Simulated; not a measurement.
{"material": "amorphous La₆₃Ti₃₇ oxide", "nominal_atomic_percent": {"La": 23.46, "O": 62.76, "Ti": 13.78}, "how_its_cells_were_made": "The learned potential PET-MAD-S 1.6 cooled 6 melts of about 102 atoms (starting temperature 3500 to 4200 K) at 76 to 250 K/ps, with its pressure corrected to DFT's, to 45% of their starting temperature, and then to 300 K in a few ps. VASP, in r²SCAN+rVV10 without spin, then relaxed each glass's atoms and volume at 0 K. Springs kept the hot anions from pairing. So fast a quench leaves more disorder than a real glass has, and the composition may really crystallise or unmix.", "cell": "Number 5 of 6. One cell's values scatter about the glass's.", "atoms_in_the_cell": {"La": 24, "O": 64, "Ti": 14}, "structure": {"method": "A learned potential's quench, last relaxed in r²SCAN+rVV10 by our DFT code.", "cubic_cell_side_angstrom": 11.421, "positions_angstrom": {"La": [[8.91, 10.32, 0.18], [3.91, 8.02, 6.13], [9.49, 10.22, 7.76], [5.02, 4.33, 6.32], [8.17, 6.42, 10.13], [1.61, 10.79, 6.24], [3.92, 6.45, 9.17], [8.01, 10.55, 4.07], [7.09, 2.55, 4.47], [10.39, 1.63, 5.47], [4.25, 10.91, 3.29], [0.62, 10.61, 2.46], [7.42, 7.27, 6.44], [2.36, 7.64, 2.8], [4.81, 8.74, 0.48], [7.79, 1.96, 8.9], [4.42, 4.9, 1.8], [0.2, 0.9, 10.29], [0.3, 6.78, 7.97], [1.3, 5.34, 0.12], [11.38, 5.09, 3.87], [5.37, 0.21, 6.88], [1.95, 2.88, 7.71], [8.86, 2.82, 1.16]], "O": [[4.73, 2.8, 0.5], [5.42, 1.61, 9.65], [10.64, 8.47, 9.52], [11.31, 11.04, 4.59], [1.71, 7.32, 9.97], [2.8, 9.63, 1.73], [0.94, 2.71, 3.87], [6.07, 0.36, 4.56], [4.52, 3.16, 3.74], [7.48, 6.81, 3.92], [6.5, 4.2, 9.79], [0.36, 7.61, 0.9], [3.08, 9.61, 7.67], [7.0, 11.11, 8.63], [9.29, 3.12, 7.55], [7.51, 1.06, 0.01], [1.95, 5.28, 2.54], [7.48, 4.78, 5.98], [11.03, 3.91, 1.73], [10.73, 5.5, 10.01], [4.8, 0.19, 0.94], [11.32, 10.19, 0.25], [3.22, 0.94, 5.14], [0.1, 7.96, 3.59], [9.67, 9.56, 2.43], [2.66, 0.82, 10.67], [9.62, 0.05, 9.63], [8.38, 5.06, 0.59], [4.03, 3.89, 8.39], [9.6, 2.81, 10.26], [6.19, 2.31, 6.76], [3.46, 6.9, 0.88], [0.07, 8.85, 6.62], [8.99, 5.9, 7.94], [4.6, 10.27, 9.88], [8.61, 1.34, 3.28], [8.95, 7.9, 0.48], [2.81, 9.48, 4.56], [8.05, 8.51, 8.6], [6.01, 8.73, 4.98], [8.97, 8.96, 5.56], [5.66, 9.13, 7.46], [2.73, 3.65, 5.67], [2.06, 3.04, 0.77], [4.41, 6.77, 3.86], [9.66, 6.26, 2.63], [0.28, 1.05, 7.36], [2.55, 1.17, 2.41], [0.77, 3.25, 9.71], [11.42, 4.44, 7.43], [10.34, 6.49, 5.7], [2.49, 6.49, 7.28], [6.21, 6.6, 1.67], [5.37, 6.38, 7.15], [3.13, 0.76, 7.93], [11.14, 1.24, 1.33], [6.75, 9.97, 11.01], [8.61, 0.33, 6.14], [5.86, 7.64, 9.96], [9.73, 3.81, 4.89], [1.32, 10.22, 9.53], [7.22, 4.1, 2.69], [3.72, 4.79, 10.78], [5.96, 9.31, 2.46]], "Ti": [[10.6, 3.94, 9.12], [9.21, 4.64, 6.55], [3.38, 1.58, 0.71], [2.9, 2.49, 4.29], [10.17, 7.82, 1.82], [4.92, 3.45, 10.03], [7.79, 5.75, 2.21], [10.59, 8.21, 5.18], [0.8, 2.56, 1.99], [3.03, 10.8, 9.12], [6.43, 9.29, 9.05], [5.98, 7.7, 3.46], [0.58, 8.76, 10.57], [5.93, 0.28, 10.9]]}}, "density": {"method": "The volume that VASP's r²SCAN+rVV10 gave after the learned potential's quench.", "known_error": "It was 4% from the measured density (root mean square) in 45 oxide glasses and dense films.", "g_per_cm3": 5.6}, "thermal_conductivity": {"method": "Calculated by the harmonic theory of Allen and Feldman, in r²SCAN+rVV10 without spin, by our plane-wave PAW DFT code. That relaxed the cell's atoms again at its volume, to 0.003 eV/Å, and found its force constants by perturbation theory, at 500 eV and Γ. They were interpolated to 4×4×4 wavevectors, with the long-ranged forces of the Born charges. A mode's diffusivity sums its couplings to the others by the heat flux, and we gave that sum's delta function a Gaussian's standard deviation of 0.92 meV, which is four spacings of the lower half of the modes. The modes have Bose–Einstein statistics, and the structure is frozen at every temperature. Anharmonicity, the long free paths of sound waves, any electrons' heat and a film's interfaces are left out.", "known_error": "It usually reads low, and it failed its check on films. For about 55 bulk oxide glasses at room temperature, it gave a median 0.8 of the measured value, and 0.65 to 1.1 for eight in ten. About a quarter of those were measured as diffusivities, which we multiplied by our own heat capacities. For 19 oxide and nitride films the median was 0.8 too, but that range was 0.5 to 1.6, and it predicted the changes between one laboratory's films no better than assuming none. In–Zn and In–Ga–Zn oxides read 0.45 to 0.75, and no oxide of Hf or Zr could be checked. Other temperatures are nearly unchecked, and the cold values can be much lower still, as Si₃N₄'s was at 100 K.", "at_300_k_w_per_m_k": 0.777, "along_x_y_and_z_at_300_k_w_per_m_k": [0.766, 0.79, 0.775], "by_temperature_w_per_m_k": {"100 K": 0.41, "150 K": 0.554, "200 K": 0.656, "250 K": 0.727, "300 K": 0.777, "400 K": 0.838, "500 K": 0.872, "600 K": 0.892}}, "dielectric_response": {"method": "Perturbation theory in r²SCAN+rVV10 by our DFT code, on a shifted 2×2×2 mesh, with the ions' part from the harmonic modes at Γ. One soft mode can dominate that part in a cell.", "known_error": "These weren't themselves checked against measurements. In 356 oxide cells both constants were a median 2% above those of a method in VASP, whose static constant erred by about 25% against measured oxides. That one was 1.6 to 1.8 times too high for five of nine films with much La or Zr, and only 0.4 to 0.6 of the four highest measured constants, those of Nb₂O₅, SrTa₂O₆, LaLuO₃ and a bismuth borate.", "electronic_dielectric_constant": 4.48, "static_dielectric_constant": 26.3, "mean_born_charges_e": {"La": 4.22, "O": -2.53, "Ti": 4.32}}, "notes_on_the_results": {"remarks": ["1 of the 6 melts showed Bragg peaks at first, and ended amorphous only when cooled again, faster."]}, "run_times": ["r²SCAN+rVV10 relaxation, perturbation theory with a field and Allen–Feldman sums in our DFT code (102 atoms): 666 s on 16 vCPUs (AMD EPYC)."]}